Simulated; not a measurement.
{"property": "binding of a point defect to a dislocation", "host": "GaSb", "host_structure": "zinc-blende", "dislocation": "90° Shockley partial", "burgers_vector": "1/6⟨112⟩, 2.50 Å long", "line": "⟨110⟩", "glide_plane": "{111}", "core": "Sb core", "form": "glide set, with the double-period reconstruction", "defect": "P in place of Sb", "series": ["Substitutes for Sb, and its vacancy, at the 90° Shockley partial (Sb core; double period) in GaSb, by defect", "P in place of Sb at the dislocations of GaSb, by dislocation"], "definition": "The defect's energy in the perfect crystal less that at its best place found at the core, each over the same cell without it, so that a positive value means attraction. The defect is defined by the atoms added and removed, and may take any shape. The main value has the Fermi level at the middle of each method's own gap, and on each side the charge that HSE06 makes stable there, among those found. The cores' own bands keep their filling.", "cell": "A periodic cell of 576 atoms, 17.3 Å long along the line, has two straight dislocations of opposite sign, joined by a ribbon of intrinsic stacking fault. Each lies 21 Å from the nearest other, and the cell was strained to cancel its mean stress, except along the line. The two cores are chemically unlike, and can carry opposite charges, which shifts each one's electrostatic potential. One dislocation takes the defect.", "method": "Plane-wave PAW DFT in our DFT code, at 0 K, with no vibrations or spin–orbit coupling. Every run has a cutoff of 330 eV (the middle of its fade, and below the program's default for many elements), with our DFT code's larger frozen core for Sb, and Gaussian smearing of 0.01 eV. r²SCAN relaxed the structures, at its own lattice. The values in HSE06 and a dielectric-dependent r²SCAN hybrid (6.4% exact exchange, which is 1/ε∞ in r²SCAN) are single points on those. Each supercell's energy follows our DFT code's search for lower electronic states, magnetic ones included. The reference is a perfect supercell of 576 atoms with the same length along the line. Forces are under 0.02 eV/Å, at the k-point (¼, ¼, ¼). Charged cells have Kumagai and Oba's correction, with r²SCAN's static permittivity (a mean of 16.8), and the two cells are aligned by the potential at the atoms farthest from the cores. A charge counts only where our own test finds its carriers bound to the defect, and not spread through the cell or along a core. A carrier that only a hybrid's own relaxation would trap is missed.", "search": "At the core the learned potential PET-MAD made 64 relaxations, from unlike sites and from random leaps. At each charge of the main search another learned potential relaxed 44 starts. DFT relaxed 23 structures: the lowest of those and some sites picked for their strain or bonding, and at other charges its own lowest and some with a bond opened, and some in or beside the form in which the clean core traps a pair of carriers. The perfect crystal was searched likewise, with 3 in DFT.", "known_errors": "This kind of calculation missed its small check against measurements. In Si, r²SCAN binds neutral O 44% and neutral B 90% more strongly than measured, and neutral Au 53% more weakly, though measurements average over sites. A weaker check of sites, mostly against images of nitride alloys, passed with 9 of 10: in eight cases in GaN, AlN and diamond (four from one experiment) r²SCAN puts the solute on the observed side of the core, as its size alone would, and in GaN it picks the dislocation that gathers more Al, but not the one that gathers more Mg. Binding energies in other hosts, and the charge levels, are unchecked. In 15 repeats, a cell with 1.8 times the atoms changed r²SCAN's binding by 0.025 eV (3%) on average, and by up to 0.08 eV (20%) for a charged dopant in GaAs. In 5, a longer line changed it by 0.016 eV (1%) on average. In 29 random cases, two searches from different seeds, one twice as wide and neither with exchanges of atoms, gave main values within 0.05 eV in 25. For a vacancy and an interstitial in SiC they differed by 0.6 and 0.7 eV (19 and 66%). In 6 cases the energy at some charge differed by over 0.1 eV, so the other charges and the levels are less sure. On 67 bindings in 14 semiconductors, r²SCAN in VASP differed by 0.024 eV (2%) on average, and at most by 0.18 eV (43%), for Cu in InP. That leaves out five in which VASP ended in another spin state, and those in which it gave no value. In 58 tests of r²SCAN, PBEsol and RPBE on small cells, these settings gave forces within 0.5% of those at 600 eV with the default cores.", "doubts": ["Some of these results are doubtful; see the notes after them."], "charge": {"at_the_core": 0, "in_the_perfect_crystal": 0}, "binding_energy_eV": {"r²SCAN": 0.39, "HSE06": 0.4, "dielectric-dependent r²SCAN hybrid": 0.4}, "agreement": "All find attraction. They span 0.01 eV, or 3% of their mean size.", "by_charge": {"+2": {"r²SCAN at the core": "leaves holes in a band", "r²SCAN in the perfect crystal": "leaves holes in a band"}, "0": {"r²SCAN at the core": "4 Ga at 2.36–2.41 Å, 0.0 μB", "r²SCAN in the perfect crystal": "4 Ga at 2.43–2.44 Å, 0.0 μB", "binding_eV": {"r²SCAN": 0.39, "HSE06": 0.4}}, "−2": {"r²SCAN at the core": "4 Ga at 2.37–2.42 Å, 0.0 μB, but not stable while the clean core is neutral, so the core itself may hold these carriers", "r²SCAN in the perfect crystal": "leaves electrons in a band"}}, "charge_levels": {"about": "Transitions between the charges that count, in eV above the perfect crystal's valence edge, so with no shallow, hydrogen-like ones. HSE06 has only the charges that r²SCAN makes stable, or nearly so, in or near its gap, at the core or in the crystal. The core's are given only within the window in which the clean core stays neutral, as judged by the clean array's bands and by opening a bond to trap two carriers. Here it's narrowed by a deeper trap, which separate runs found by relaxing a guest's charged form without the guest.", "r²SCAN": {"crystal's_gap": 0.42, "in_the_perfect_crystal": "none found", "window": [0.07, 0.2], "at_the_core": "none found", "binding_eV_with_the_Fermi_level_at_the_window's_ends": [0.39, 0.39]}, "HSE06": {"crystal's_gap": 0.78, "in_the_perfect_crystal": "none found", "window": [0.1, 0.42], "at_the_core": "none found", "binding_eV_with_the_Fermi_level_at_the_window's_ends": [0.4, 0.4]}}, "by_place": {"about": "r²SCAN's binding at each unlike place that it relaxed, with the charge 0 there and in the perfect crystal. It leaves out 1 where the defect didn't hold that charge or the other dislocation changed, which may be lower.", "columns": ["x from the core's middle (Å)", "y", "the clean site's volume (% over the crystal's)", "nearest atoms", "binding (eV)"], "rows": [[-2.2, -4.4, -5.3, "4 Ga at 2.36–2.41 Å", 0.39], [1.5, -4.4, -4.8, "4 Ga at 2.38–2.42 Å", 0.31], [1.4, -4.4, -4.3, "4 Ga at 2.39–2.45 Å", 0.23], [-9.8, 10.0, 0.2, "4 Ga at 2.43–2.44 Å", -0.01, "between the dislocations"], [-3.0, -0.9, 8.5, "3 Ga + 1 Sb at 2.41–2.67 Å", -0.2], [0.9, -0.9, 5.1, "3 Ga + 1 Sb at 2.41–2.69 Å", -0.23]]}, "structures_in_r²SCAN": {"about": "Of the main states. Atoms are given in Å from the guest, with z along the line, and at the core y normal to {111}. The crystal's nearest neighbours are 2.66 Å apart. A Löwdin charge depends on its basis, and suits only a comparison of the two places.", "clean_core": {"period_ang": 8.67, "in_8.67_ang_of_line": {"rings_of_3_4_5_or_7_atoms": {"5": 4, "7": 8}, "atoms_without_their_four_usual_neighbours": {"Sb bonded to 3 Ga and 1 Sb": 4}}, "shortest_and_longest_bonds_ang": {"Ga–Sb": [2.6, 2.78], "Sb–Sb": [2.91, 2.91]}, "least_and_greatest_bond_angle_deg": [95, 134]}, "at_the_core": {"ang_from_the_core's_middle": 4.9, "side": "the extra half-plane's (compressed)", "clean_site's_Voronoi_volume_percent_over_the_crystal's": -5.3, "clean_site's_neighbours": {"Ga": 4}, "electron's_potential_energy_at_the_clean_site_over_the_far_atoms'_eV": -0.04, "nearest_atoms": "4 Ga at 2.36–2.41 Å", "ang_off_its_site": 0.04, "host_atoms_that_moved_over_0.3_bonds": 0, "Lowdin_charge_e": -0.04, "moment_added_to_the_cell_muB": 0.0, "atoms": ["P 0.00 0.00 0.00", "Ga 2.21 0.83 0.18", "Ga -1.07 0.85 1.96", "Ga -0.01 -2.40 -0.01", "Ga -1.00 0.94 -1.98", "Sb 1.88 3.46 0.71", "Sb -0.75 3.48 1.89", "Sb 3.61 0.01 -1.95", "Sb -3.54 0.17 -2.15", "Sb 1.19 -3.37 2.15", "Sb -2.47 -3.36 -0.02", "Sb -3.59 0.12 2.12", "Sb 1.19 -3.40 -2.14", "Sb 3.61 0.02 2.27", "Sb 0.07 0.14 -4.28", "Sb 0.06 0.15 4.29", "Sb -0.77 3.63 -2.20"]}, "in_the_perfect_crystal": {"nearest_atoms": "4 Ga at 2.43–2.44 Å", "ang_off_its_site": 0.0, "host_atoms_that_moved_over_0.3_bonds": 0, "Lowdin_charge_e": -0.05, "moment_added_to_the_cell_muB": 0.0, "relaxation_volume_from_the_cell's_pressure_ang3": -19.8, "atoms": ["P 0.00 0.00 0.00", "Ga 0.00 -2.43 0.00", "Ga 2.30 0.81 0.00", "Ga -1.15 0.81 -1.99", "Ga -1.15 0.81 1.99", "Sb 1.23 -3.48 2.14", "Sb 3.70 0.00 2.14", "Sb -1.23 3.49 2.14", "Sb -2.47 -3.49 0.00", "Sb -3.70 0.00 2.14", "Sb -1.23 3.49 -2.14", "Sb 2.46 3.49 0.00", "Sb -3.70 0.00 -2.14", "Sb 1.23 -3.48 -2.14", "Sb 3.70 0.00 -2.14", "Sb 0.00 0.00 -4.28", "Sb 0.00 0.00 4.28"]}}, "notes_on_the_results": {"doubts": ["In r²SCAN the clean cell would itself take up charge at that Fermi level, so the neutral line isn't the true reference there.", "Our DFT code warned of gap_may_close in HSE06 and the dielectric-dependent r²SCAN hybrid."]}, "run_times": ["r²SCAN relaxation of the host alone in the dipole's cell, with a search for lower electronic states, in our DFT code (576 atoms): 64 s on one H100.", "a search of a defect's sites and shapes, with the learned potential PET-MAD, 2 runs (576 atoms): 111 to 177 s each on 16 vCPUs (Intel Xeon).", "r²SCAN relaxation of the defect in the dipole's cell, with a search for lower electronic states, in our DFT code, 23 runs (576 atoms): 61 to 124 s each on one H100.", "relaxations with a learned potential, and not DFT, 6 runs (576 atoms): 4 to 12 s each on one shared H100.", "r²SCAN relaxation of the host after the guest has left, in the dipole's cell, with a search for lower electronic states, in our DFT code, 2 runs (576 atoms): 74 to 96 s each on one H100.", "HSE06 single point of the defect in the dipole's cell, with a search for lower electronic states, in our DFT code, 2 runs (576 atoms): 135 to 142 s each on one H100.", "HSE06 single point of the host alone in the dipole's cell, with a search for lower electronic states, in our DFT code (576 atoms): 132 s on one H100.", "r²SCAN relaxation of carriers that the clean core traps, in the dipole's cell, with a search for lower electronic states, in our DFT code, 2 runs (576 atoms): 67 to 74 s each on one H100.", "HSE06 single point of carriers that the clean core traps, in the dipole's cell, with a search for lower electronic states, in our DFT code (576 atoms): 142 s on one H100.", "dielectric-dependent r²SCAN hybrid single point of the defect in the dipole's cell, with a search for lower electronic states, in our DFT code (576 atoms): 175 s on one H100.", "dielectric-dependent r²SCAN hybrid single point of the host alone in the dipole's cell, with a search for lower electronic states, in our DFT code (576 atoms): 180 s on one H100.", "r²SCAN relaxation of the host alone in the perfect supercell, with a search for lower electronic states, in our DFT code (576 atoms): 57 s on one H100.", "r²SCAN relaxation of the defect in the perfect supercell, with a search for lower electronic states, in our DFT code, 3 runs (576 atoms): 60 to 79 s each on one H100.", "HSE06 single point of the defect in the perfect supercell, with a search for lower electronic states, in our DFT code (576 atoms): 142 s on one H100.", "HSE06 single point of the host alone in the perfect supercell, with a search for lower electronic states, in our DFT code (576 atoms): 136 s on one H100.", "dielectric-dependent r²SCAN hybrid single point of the defect in the perfect supercell, with a search for lower electronic states, in our DFT code (576 atoms): 174 s on one H100.", "dielectric-dependent r²SCAN hybrid single point of the host alone in the perfect supercell, with a search for lower electronic states, in our DFT code (576 atoms): 161 s on one H100."]}